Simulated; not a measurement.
{"formula": "Mg2Si", "space_group": "Fm-3m", "property": "orbital make-up of the electronic states", "method": {"name": "r²SCAN, with Löwdin's projections of the states", "program": "our DFT code", "known_error": "In our tests on 61 crystals, our DFT code and VASP agreed within 0.05 eV on a centre and 1 point on a share nine times in ten, but another choice of orbitals often changes a share by 10 to 60% of itself, and typically moves a centre by 0.1 eV, or by 0.3 for an early metal's d and 0.7 for a metal's p."}, "notes": ["Our DFT code projects the states on free atoms' orbitals, made orthogonal by Löwdin's method, and our own script averages over energy, so counts and shares are approximate.", "A shell's centre is the mean energy of the middle 80% of its filled states, over all its element's atoms, and its marks are the means around their 10% and 90% points. Its count includes its share of the bonds, so a formally empty shell has one too.", "Energies are from the valence-band top, and states are counted down to −17 eV. A shell may have gaps between its marks, so its centre is a mean and needn't be a level. Weight in a distant band can pull a mark far out, and the centre too.", "The shares of the highest filled and the lowest empty state are means over any states that are degenerate with them. Those within 0.3 eV can differ, since a flatter band nearby can outweigh that state."], "caution": "Some of these results are doubtful; see the notes after them.", "structure": {"cell": {"a": 6.338}, "sites": [["Mg", "8c", 0.25, 0.25, 0.25], ["Si", "4a", 0, 0, 0]], "relaxed_in": "r²SCAN", "starting_structure": "a measured one from the Crystallography Open Database"}, "values": {"filled_shells": {"Si 3p": {"electrons_per_atom": 4.6, "centre_eV": -2.24, "lower_mark_eV": -4.2, "upper_mark_eV": -0.7}}, "shares_within_0.3_eV_of_the_valence_band_top_percent": {"Si 3p": 94, "the rest": 6}, "shares_within_0.3_eV_of_the_conduction_band_bottom_percent": {"Si 3p": 1, "the rest": 99}, "shares_of_the_highest_filled_state_percent": {"Si 3p": 97, "the rest": 3}, "shares_of_the_lowest_empty_state_percent": {"the rest": 100}}, "ground_state": {"method": "r²SCAN", "program": "our DFT code", "energy_above_hull_meV_per_atom": 0, "magnetic_order": "none"}, "notes_on_the_results": {"notes": ["The rest of the states lies in shells that aren't named, such as most elements' outer s, or in no orbital, as between the atoms. At the conduction-band bottom it is so large that the named shells are a poor description. Most metals' empty p shells aren't projected on, so their neighbours' counts and shares take in part of that weight.", "The remaining notes are on the crystal's structure and ground state.", "In r²SCAN, a gap as narrow as this crystal's is often half the real one, or less."]}, "run_times": {"this_property": ["Our DFT code, r²SCAN single point with density of states (3 atoms, 8×8×8 k-mesh, 15×15×15 k-mesh for the density of states): 3 s on 4 vCPUs (AMD EPYC)."]}}